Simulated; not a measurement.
{"formula": "C18H12Br2F4N2", "space_group": "P-1", "property": "band gap", "method": {"name": "HSE06, without phonons or spin–orbit coupling, but for the values that name the coupling", "program": "dft", "known_error": "In our tests on crystals of molecules or rare-gas atoms, HSE06's gap was 2 to 4.6 eV narrower than our G₀W₀'s and 3.8 narrower than one measured band gap, though 0.3 above one edge of absorption."}, "notes": ["Coordinates of k are in the reciprocal axes of the conventional cell."], "structure": {"cell": {"a": 6.756, "b": 7.284, "c": 9.07, "alpha": 82.94, "beta": 84.81, "gamma": 76.29}, "sites": [["C", "2i", 0.0206, 0.3434, 0.105], ["C", "2i", 0.0814, 0.4787, 0.8571], ["C", "2i", 0.1036, 0.3198, 0.9609], ["C", "2i", 0.1939, 0.7609, 0.3948], ["C", "2i", 0.3102, 0.6005, 0.3105], ["C", "2i", 0.3655, 0.4144, 0.3768], ["C", "2i", 0.366, 0.6332, 0.1596], ["C", "2i", 0.474, 0.2739, 0.2907], ["C", "2i", 0.4718, 0.4836, 0.0807], ["H", "2i", 0.0414, 0.8154, 0.3539], ["H", "2i", 0.1781, 0.7173, 0.5137], ["H", "2i", 0.2693, 0.8798, 0.3771], ["H", "2i", 0.3272, 0.3787, 0.4937], ["H", "2i", 0.3268, 0.775, 0.1025], ["H", "2i", 0.5211, 0.1281, 0.3409], ["N", "2i", 0.4728, 0.6954, 0.8534], ["Br", "2i", 0.2456, 0.0799, 0.9106], ["F", "2i", 0.0392, 0.1961, 0.2097], ["F", "2i", 0.1582, 0.4623, 0.7172]], "relaxed_in": "r²SCAN+rVV10", "starting_structure": "a measured one from the Crystallography Open Database"}, "values": {"band_gap_eV": 4.21, "gap_type": "direct", "valence_top_at": "zone-boundary point k = (0, 0.5, 0.5)", "conduction_bottom_at": "zone-boundary point k = (0, 0.5, 0.5)", "least_direct_gap_eV": 4.21, "band_gap_with_spin_orbit_eV": 4.2}, "ground_state": {"method": "r²SCAN+rVV10", "program": "dft", "energy_above_hull_meV_per_atom": 342, "band_gap_eV": 3.44, "magnetic_order": "none"}, "notes_on_the_results": {"notes": ["The gap with spin–orbit coupling is HSE06's, less the 0.01 eV that the coupling takes from the gap in r²SCAN on this structure."]}, "run_times": {"this_property": ["HSE06 single point with band energies (38 atoms, 12 k-points, bands at 6 k-points): 16 s on 16 vCPUs (AMD EPYC).", "r²SCAN single point, 2 runs (38 atoms): 7 s (24 k-points) and 22 s (90 k-points) on 16 vCPUs.", "r²SCAN single point with band energies, 2 runs (38 atoms, 24 k-points): 12 s (bands at 53 k-points) and 17 s (bands at 114 k-points) on 16 vCPUs (AMD EPYC).", "r²SCAN+SOC single point with band energies (38 atoms, 24 k-points, with a search for the band edges over many further k-points): 25 s on 16 vCPUs (AMD EPYC).", "Together these used 26 vCPU-minutes.", "Of these, the runs added for a study of the band edges with spin–orbit coupling (methods run: r²SCAN, r²SCAN+SOC) used 22 vCPU-minutes.", "A calculation may also rest on runs that weren't added for it."]}}